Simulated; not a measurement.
{"formula": "Sn2GeS4", "space_group": "P2_1/c", "property": "band gap under pressure", "method": {"name": "r²SCAN+rVV10, from cells of slightly less and more volume with the shape and atoms relaxed, at 0 K", "program": "dft", "known_error": "In our tests of r²SCAN on nine mostly stiff crystals without moments, the gap's dE/d ln V was on average 1.0 eV from the measured one and its dE/dP 7 meV per GPa, though a soft crystal's error per GPa can be many times that."}, "notes": ["Its molecules, chains or layers are only weakly bound to one another, so the modulus, and any slope per GPa, is rough.", "The slopes leave out spin–orbit coupling, which can change them.", "The remaining notes are on the crystal's structure and ground state.", "The gap in r²SCAN+rVV10 is typically 20 to 30% too narrow, by our tests."], "values": {"gap_slope_with_pressure_meV_per_GPa": -162, "gap_slope_with_log_volume_eV": 3.47, "least_direct_gap_slope_with_log_volume_eV": 2.92, "hydrostatic_bulk_modulus_GPa": 21.4}, "structure": {"cell": {"a": 8.318, "b": 8.289, "c": 11.456, "beta": 117.79}, "sites": [["Sn", "4e", -0.0096, 0.2375, 0.1014], ["Sn", "4e", 0.4488, 0.6538, 0.6984], ["Ge", "4e", 0.2966, 0.216, 0.477], ["S", "4e", 0.0544, 0.1288, 0.9095], ["S", "4e", 0.248, 0.0331, 0.6008], ["S", "4e", 0.3046, 0.1191, 0.298], ["S", "4e", 0.4406, 0.6756, 0.3909]], "relaxed_in": "r²SCAN+rVV10", "starting_structure": "a guess, made by putting other elements into another crystal's structure, and relaxing or resizing it with learned potentials"}, "ground_state": {"method": "r²SCAN+rVV10", "program": "dft", "energy_above_hull_meV_per_atom": 22, "band_gap_eV": 1.67, "band_gap_with_spin_orbit_eV": 1.66, "magnetic_order": "none"}, "notes_on_the_results": {"notes": ["With 2% less and more volume (steps of 0.02 in ln V), and the shape and atoms relaxed, the pressure changes by +0.46 and −0.39 GPa, which is a bulk modulus of 21.4 GPa. Each 1% of volume changes a by 0.35%, b by 0.40% and c by 0.23%, and the angles too.", "The r²SCAN+rVV10 gap changes by −69 meV when squeezed and by +70 meV when stretched, so dE/d ln V is 3.47 eV and dE/dP is −162.1 meV per GPa.", "The least direct gap changes by −56 meV when squeezed and by +61 meV when stretched, so its dE/d ln V is 2.92 eV and its dE/dP is −136.2 meV per GPa."]}, "run_times": {"this_property": ["r²SCAN+rVV10 relaxation in a fixed cell, 9 runs (28 atoms, 60 k-points): from 17 s to 81 s (both of those: 3 steps) on 16 vCPUs, summing to 6.7 min.", "r²SCAN+rVV10 single point with band energies, 3 runs (28 atoms, 18 k-points, bands at 43 k-points): 10 to 21 s each on 16 vCPUs (AMD EPYC), summing to 51 s.", "Together these used 2.0 vCPU-hours."]}}